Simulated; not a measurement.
{"formula": "CsMnRu2O8", "space_group": "P-1", "property": "relaxed structure and formation energy", "method": {"name": "r²SCAN", "program": "dft", "known_error": "On oxides and halides in our tests, it missed measured formation enthalpies by 0.07 eV per atom and volumes by 1% on average. Its competing phases and elements may have used any of our builds. Put on one zero, their energies agreed within 0.13 meV per atom in nine of ten, but about one magnetic run in fifty ended in another state."}, "notes": ["A learned potential took the relaxation's first steps, and DFT finished it. No distortion of lower symmetry was looked for, except any that an order of spins or orbitals brings, so the crystal may be unstable against one.", "The hull is built from a list of measured and predicted phases of these elements, in the same method. Most of those were relaxed by a learned potential and then loosely by DFT, which in a few left the potential's cell as it was.", "In our tests the cohesive energies of 22 transition metals missed by 0.4 eV per atom on average, and a compound carries its elements' errors in proportion.", "A label such as O1 counts that element's sites, in the structure's order.", "Our list of phases has no other structure of this formula, so none was compared.", "Its gap is called direct or indirect in the zone of the magnetic cell, which is twice as large as the crystal's primitive cell and folds its bands.", "The calculation leaves out spin–orbit coupling, which is strong on Ru, and can change or remove the moments, and with them the order and any gap.", "r²SCAN can choose the wrong magnetic order, or give one to a crystal that really has none."], "caution": "Some of these results are doubtful; see the notes after them.", "values": {"formation_energy_eV_per_atom": -1.278, "energy_above_hull_meV_per_atom": 140, "cohesive_energy_eV_per_atom": 4.55, "band_gap_eV": 0.49, "gap_is_direct": false, "least_direct_gap_eV": 0.54, "density_g_per_cm3": 4.25, "volume_Å3_per_atom": 16.87, "magnetic_order": "antiferromagnetic", "kind_of_order_is_decided_in_this_method": true, "net_moment_μB_per_formula_unit": 0.0, "dimensions_of_bonding": 3, "is_polar": false, "nearest_neighbours_Å": {"Ru–O": 1.73, "Mn–O": 1.89, "Cs–O": 3.1}, "neighbours": {"Cs": "10 O at 3.10 to 3.37 Å", "Mn": "6 O (2 at 1.89, 2 at 1.95 and 2 at 2.08 Å) [MnO₆ octahedron, uneven bonds]", "Ru": "4 O (1 at 1.73, 1 at 1.77 and 2 at 1.79 Å) [RuO₄ tetrahedron, angles 105 to 114°]", "O1 and O3": "1 Ru at 1.77 to 1.79 Å, 1 Mn at 1.95 to 2.08 Å (Ru–O–Mn 133 to 134°) and 1 Cs at 3.15 to 3.25 Å", "O2": "1 Ru at 1.79 Å and 1 Mn at 1.89 Å (Ru–O–Mn 135°)", "O4": "1 Ru at 1.73 Å and 3 Cs (1 at 3.10, 1 at 3.27 and 1 at 3.37 Å)"}, "shortest_distances_of_other_pairs_Å": {"Mn–Ru": 3.4, "Cs–Ru": 3.93, "Ru–Ru": 3.97}, "lowest_mixture_of_other_formulas": [{"formula": "CsRuO4", "space_group": "Pnma", "share_of_atoms": 0.5, "formation_energy_eV_per_atom": -1.235, "structure_is_by_analogy": true}, {"formula": "MnO2", "space_group": "P4_2/mnm", "share_of_atoms": 0.25, "formation_energy_eV_per_atom": -2.008, "structure_is_from": "the Materials Project"}, {"formula": "RuO2", "space_group": "P4_2/mnm", "share_of_atoms": 0.25, "formation_energy_eV_per_atom": -1.193, "structure_is_from": "the Materials Project"}], "energy_above_that_mixture_meV_per_atom": 140}, "structure": {"cell": {"a": 4.965, "b": 5.092, "c": 8.654, "alpha": 81.93, "beta": 82.79, "gamma": 69.71}, "sites": [["Cs", "1a", 0, 0, 0], ["Mn", "1b", 0, 0, 0.5], ["Ru", "2i", 0.3972, 0.3916, 0.3098], ["O", "2i", 0.2236, 0.7723, 0.6708], ["O", "2i", 0.2291, 0.2334, 0.4745], ["O", "2i", 0.2761, 0.7542, 0.3338], ["O", "2i", 0.3149, 0.3411, 0.1308]], "relaxed_in": "r²SCAN", "before_relaxation": {"source": "a calculated one from the Alexandria database", "space_group": "C2/m", "cell": {"a": 9.124, "b": 5.894, "c": 8.786, "beta": 96.39}, "sites": [["Cs", "2a", 0, 0, 0], ["Mn", "2c", 0, 0, 0.5], ["Ru", "4i", 0.3779, 0, 0.697], ["O", "4i", 0.2283, 0, 0.5491], ["O", "4i", 0.3195, 0, 0.8809], ["O", "8j", 0.0163, 0.2496, 0.326]]}}, "notes_on_the_results": {"notes": ["The crystal's relaxation began in space group C2/m with 12 atoms in the primitive cell, and didn't keep that symmetry.", "Through its 6 O, Mn shares corners with 6 Ru. Through its 4 O, Ru shares corners with 3 Mn. That count leaves out Cs.", "The formation energy is relative to bcc Cs, antiferromagnetic δ-Mn (lower in r²SCAN than its usual form), hcp Ru and O₂ molecules.", "Without a U, the gap in r²SCAN of a compound with moments on an open d shell can be several times too narrow."]}, "run_times": {"relaxation_and_ground_state": ["The learned potential PET-OMat, first guess at the structure, which DFT may not use (12 atoms): 8 s on 4 vCPUs (AMD EPYC).", "r²SCAN single point, 6 runs (12 atoms, spin-polarised): from 15 s (48 k-points) to 22 s (96 k-points, light settings) on 4 vCPUs (Intel Xeon), summing to 1.9 min.", "r²SCAN single point, 40 runs (spin-polarised): from 8 s (12 atoms, 120 k-points, light settings) to 62 s (24 atoms, 108 k-points) on 16 vCPUs (Intel Xeon), summing to 13 min.", "r²SCAN relaxation, 10 runs (spin-polarised): from 27 s (12 atoms, 243 k-points, 2 steps) to 2.3 min (24 atoms, 108 k-points, 9 steps) on 16 vCPUs (Intel Xeon), summing to 9.3 min.", "r²SCAN single point with band energies, 2 runs (24 atoms, 108 k-points, spin-polarised): 94 s (bands at 44 k-points) and 2.7 min (bands at 215 k-points) on 16 vCPUs (Intel Xeon).", "Together these used 7.4 vCPU-hours."]}}